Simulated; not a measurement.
{"formula": "AgCuIn2S4", "space_group": "I-42m", "property": "electronic permittivity and Born charges", "method": {"name": "HSE06 perturbation theory, with the ions held, on the structure from r²SCAN", "program": "dft", "known_error": "In our tests of HSE06 on 19 crystals without moments, the electronic permittivity was typically 2% from the measured one, and at worst 35% too low."}, "notes": ["The structure's stability wasn't tested in HSE06.", "The remaining notes are on the crystal's structure and ground state.", "r²SCAN puts Cu's and Ag's filled d levels too high, so such a compound's gap is typically 0.6 to 1.1 eV too narrow, and can close."], "caution": "Some of these results are doubtful; see the notes after them.", "values": {"electronic_permittivity": null, "refractive_index": null, "principal_refractive_indices": null, "birefringence": null, "reflectance_below_the_gap": null, "electronic_polarisability_Å3_per_formula_unit": null, "electronic_permittivity_tensor": null, "born_charges_e": null}, "structure": {"cell": {"a": 5.681, "c": 11.296}, "sites": [["Ag", "2a", 0, 0, 0], ["Cu", "2b", 0, 0, 0.5], ["In", "4d", 0, 0.5, 0.25], ["S", "8i", 0.2316, 0.2316, 0.3803]], "relaxed_in": "r²SCAN", "starting_structure": "a calculated one from the Alexandria database"}, "ground_state": {"method": "r²SCAN", "program": "dft", "energy_above_hull_meV_per_atom": 6, "magnetic_order": "none"}, "notes_on_the_results": {"notes": ["The numbers that follow are only as calculated, and are too unsure to count as results. The response to a field didn't converge with the k-points of our usual mesh, and no finer one was run.", "Electronic permittivity ε∞, with the ions held: 6.24 in the plane of a and b and 6.37 along c, with a mean of 6.29. Well below the gap and above the vibrations, the mean gives a refractive index of 2.507, and the birefringence is 0.025, with the higher index for a field along c.", "Born charges in e, as means over directions: Ag +1.09, Cu +0.90, In +2.90 (principal values +2.50, +3.10 and +3.10), S −1.95 (principal values −2.69, −1.78 and −1.38).", "Where the gap without exact exchange is narrow or closed, as it is here, HSE06's electronic permittivity can be far off."]}, "run_times": {"this_property": ["HSE06 single point (8 atoms, 75 k-points): 20 s on 16 vCPUs (AMD EPYC).", "HSE06 DFPT permittivity and Born charges with their ground state (8 atoms, 75 k-points): 9.2 min on 32 vCPUs (AMD EPYC).", "Together these used 5.0 vCPU-hours."]}}